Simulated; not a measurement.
{"formula": "Rb(HF)(H2PO4)", "space_group": "Pna2_1", "property": "orbital make-up of the electronic states", "method": {"name": "r²SCAN, with Löwdin's projections of the states", "program": "our DFT code", "known_error": "In our tests on 61 crystals, our DFT code and VASP agreed within 0.05 eV on a centre and 1 point on a share nine times in ten, but another choice of orbitals often changes a share by 10 to 60% of itself, and typically moves a centre by 0.1 eV, or by 0.3 for an early metal's d and 0.7 for a metal's p."}, "notes": ["Our DFT code projects the states on free atoms' orbitals, made orthogonal by Löwdin's method, and our own script averages over energy, so counts and shares are approximate.", "A shell's centre is the mean energy of the middle 80% of its filled states, over all its element's atoms, and its marks are the means around their 10% and 90% points. Its count includes its share of the bonds, so a formally empty shell has one too.", "What a shell has below the lowest energy that is counted, as in the 2s bands of N, O and F, is left out, so its count can be short.", "Energies are from the valence-band top, and states are counted down to −12 eV, or −17 for Rb 4p. A shell may have gaps between its marks, so its centre is a mean and needn't be a level. Weight in a distant band can pull a mark far out, and the centre too.", "The shares of the highest filled and the lowest empty state are means over any states that are degenerate with them. Those within 0.3 eV can differ, since a flatter band nearby can outweigh that state.", "These states are calculated without spin–orbit coupling, which would split Rb 4p.", "The remaining notes are on the crystal's structure and ground state.", "The gap in r²SCAN is typically 20 to 30% too narrow, by our tests."], "caution": "Some of these results are doubtful; see the notes after them.", "values": {"filled_shells": {"Rb 4p": {"electrons_per_atom": 6.0, "centre_eV": -7.62, "lower_mark_eV": -7.7, "upper_mark_eV": -7.2}, "H 1s": {"electrons_per_atom": 0.3, "centre_eV": -7.05, "lower_mark_eV": -9.0, "upper_mark_eV": -4.3}, "P 3p": {"electrons_per_atom": 1.1, "centre_eV": -4.86, "lower_mark_eV": -7.6, "upper_mark_eV": -2.2}, "O 2p": {"electrons_per_atom": 5.0, "centre_eV": -2.52, "lower_mark_eV": -7.2, "upper_mark_eV": -0.3}, "F 2p": {"electrons_per_atom": 5.7, "centre_eV": -2.57, "lower_mark_eV": -6.0, "upper_mark_eV": -1.8}}, "shares_within_0.3_eV_of_the_valence_band_top_percent": {"O 2p": 96, "F 2p": 2, "the rest": 1}, "shares_within_0.3_eV_of_the_conduction_band_bottom_percent": {"H 1s": 10, "O 2p": 2, "the rest": 88}, "shares_of_the_highest_filled_state_percent": {"O 2p": 95, "F 2p": 4, "the rest": 1}, "shares_of_the_lowest_empty_state_percent": {"H 1s": 9, "O 2p": 1, "the rest": 90}}, "structure": {"cell": {"a": 9.032, "b": 4.628, "c": 11.954}, "sites": [["Rb", "4a", 0.1544, 0.1307, 0], ["H", "4a", 0.1025, 0.8644, 0.2923], ["H", "4a", 0.1027, 0.2493, 0.595], ["H", "4a", 0.214, 0.6801, 0.7909], ["P", "4a", 0.0222, 0.4221, 0.2552], ["O", "4a", 0.0249, 0.4695, 0.6421], ["O", "4a", 0.0988, 0.6645, 0.3273], ["O", "4a", 0.1135, 0.673, 0.8292], ["O", "4a", 0.1287, 0.1684, 0.2474], ["F", "4a", 0.1579, 0.0996, 0.5492]], "relaxed_in": "r²SCAN", "starting_structure": "a measured one from the Crystallography Open Database"}, "ground_state": {"method": "r²SCAN", "program": "our DFT code", "energy_above_hull_meV_per_atom": 0, "magnetic_order": "none"}, "notes_on_the_results": {"notes": ["The highest energy at which Rb 4p holds most of the states is −7.50 eV, and the next band begins 0.35 eV above that.", "The rest of the states lies in shells that aren't named, such as most elements' outer s, or in no orbital, as between the atoms. At the conduction-band bottom it is so large that the named shells are a poor description. Most metals' empty p shells aren't projected on, so their neighbours' counts and shares take in part of that weight."]}, "run_times": {"this_property": ["Our DFT code, r²SCAN single point with density of states (40 atoms, 54 k-points, 360-point k-mesh for the density of states): 90 s on 16 vCPUs (AMD EPYC)."]}}